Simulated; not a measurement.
{"formula": "CeAg2Si2", "space_group": "I4/mmm", "property": "electric field gradients and quadrupole couplings", "method": {"name": "r²SCAN", "program": "dft", "known_error": "In our tests on 74 crystals, none a known magnet or with a U, 83 quadrupole couplings lay typically 10% from the measured ones, but small ones can be far off, and in four salts with nearly degenerate d orbitals Fe's Mössbauer splittings were mostly 1.6 to 3 times too large."}, "notes": ["The gradients are for atoms at rest. Vzz is the tensor's principal value of largest size.", "Spin–orbit coupling is left out, which can move the gradients at and beside Ce. In our tests it moved some heavy elements' by next to nothing, and Bi's in Bi₂Se₃ by over half.", "The gradients are those of the magnetic state, whose order, uneven filling of the orbitals or slight distortion can give a site a gradient or an asymmetry that the structure's symmetry forbids. Where it makes a site's atoms differ, the largest is given.", "The remaining notes are on the crystal's structure and ground state.", "r²SCAN leaves the 4f electron of trivalent Ce at the Fermi level, which can make an insulator a metal. A partly filled 4f shell has several states in r²SCAN, and a calculation can end in one that is up to 0.1 eV per atom above the lowest.", "r²SCAN can give a metal moments that are too large, or that the real one lacks, and can choose the wrong order."], "caution": "Some of these results are doubtful; see the notes after them.", "values": {"sites": {"Ce": {"Vzz_1e21_V_per_m2": null}, "Ag": {"Vzz_1e21_V_per_m2": -4.03, "asymmetry": 0.0, "Vzz_axis": "along c"}, "Si": {"Vzz_1e21_V_per_m2": 1.43, "asymmetry": 0.0}}}, "structure": {"cell": {"a": 4.239, "c": 10.719}, "sites": [["Ce", "2a", 0, 0, 0], ["Ag", "4d", 0, 0.5, 0.25], ["Si", "4e", 0, 0, 0.3915]], "relaxed_in": "r²SCAN", "starting_structure": "a measured one from the Crystallography Open Database"}, "ground_state": {"method": "r²SCAN", "program": "dft", "energy_above_hull_meV_per_atom": 0, "magnetic_order": "antiferromagnetic", "kind_of_order_is_decided_in_this_method": false}, "notes_on_the_results": {"notes": ["In 10²¹ V/m², Vzz comes out as +4.8 (asymmetry 0.05) at Ce. That isn't given as a value, since the f shell may be partly filled, and this calculation can't be relied on for which of its orbitals are filled.", "At Si, a coarser mesh of k-points may change the gradient by up to a quarter, or by 0.04 × 10²¹ V/m² where it is small.", "The remaining notes are on the crystal's structure and ground state.", "The magnetic order is undecided, since the states that were compared may fill their orbitals differently."]}, "run_times": {"this_property": ["r²SCAN single point with electric field gradients (10 atoms, 2,000 k-points, spin-polarised): 2.9 min on 32 vCPUs (AMD EPYC).", "r²SCAN single point with electric field gradients (10 atoms, 972 k-points, spin-polarised): 2.2 min on 16 vCPUs (AMD EPYC).", "r²SCAN single point (10 atoms, 576 k-points, spin-polarised): 1.8 min on 16 vCPUs (AMD EPYC).", "Together these used 2.6 vCPU-hours."]}}